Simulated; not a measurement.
{"formula": "TiNiSb", "space_group": "F-43m", "property": "relaxed structure and ground state", "method": {"name": "r²SCAN+rVV10", "program": "dft", "spin_orbit_shift_from": {"band gap": "r²SCAN+rVV10+SOC", "formation energy": "r²SCAN+rVV10+SOC"}, "in_general": "The crystal is relaxed with density functional theory in a plane-wave PAW code, using r²SCAN+rVV10, with spin. That is r²SCAN, a meta-GGA functional, with the nonlocal rVV10 term for dispersion forces. DFT starts from a learned potential's guess (PET-MAD or PET-OMat) where that lies near the starting structure, and from the starting structure too where the guess goes far. A few collinear magnetic orders are tried wherever a moment survives, and the relaxation keeps the starting symmetry unless such an order lowers it. All this is at 0 K, for perfectly ordered crystals, without zero-point energy, spin–orbit coupling or a Hubbard U."}, "structure": {"cell": {"a": 5.892}, "sites": [["Ti", "4a", 0, 0, 0], ["Ni", "4c", 0.25, 0.25, 0.25], ["Sb", "4b", 0.5, 0.5, 0.5]], "relaxed_in": "r²SCAN+rVV10", "starting_structure": "a measured one from the Crystallography Open Database", "before_relaxation": {"space_group": "F-43m", "cell": {"a": 5.878}, "sites": [["Ti", "4a", 0, 0, 0], ["Ni", "4c", 0.25, 0.25, 0.25], ["Sb", "4b", 0.5, 0.5, 0.5]]}}, "values": {"volume_Å3_per_atom": 17.05, "density_g_per_cm3": 7.41, "formation_energy_eV_per_atom": -0.564, "cohesive_energy_eV_per_atom": 4.77, "band_gap_eV": 0.0, "formation_energy_with_spin_orbit_eV_per_atom": -0.561, "band_gap_with_spin_orbit_eV": 0.0, "magnetic_order": "antiferromagnetic", "net_spin_moment_μB_per_formula_unit": 0.0, "largest_atomic_spin_moment_μB": 0.41}, "measured": ["Measured at an unlisted temperature: a = 5.878 Å (Acta Physica Polonica, A 44, 147, 1973; COD 1539550). The relaxed volume is 0.7% larger."], "notes_on_the_results": {"notes": ["Relaxed TiNiSb: space group F-43m, 3 atoms in the primitive cell, 17.05 Å³ per atom, 7.41 g/cm³", "Neighbours: Ti has 4 Ni at 2.55 Å and 6 Sb at 2.95 Å. Ni has 4 Ti at 2.55 Å and 4 Sb at 2.55 Å. Sb has 4 Ni at 2.55 Å and 6 Ti at 2.95 Å.", "Formation energy: −0.564 eV per atom, from ω-Ti (space group P6/mmm, lower in r²SCAN+rVV10 than its usual form), ferromagnetic fcc Ni (space group Fm-3m) and rhombohedral Sb (space group R-3m).", "Magnetism: antiferromagnetic, with no net moment. Spins are opposed in half of the Ti–Ti pairs at 4.17 Å and in all at 5.89 Å. The spins form alternating (111) layers, 3.4 Å apart. The moments within atomic spheres, whose radii are about 0.4 of each atom's shortest bond and so grow with it, are Ti ±0.41 μB. DFT often gives a metal weak moments that the real one lacks, so these may not be real.", "This is the lowest state found from seven collinear starts. On the structure relaxed from parallel spins, rougher runs with fewer k-points give the states these energies in meV per Ti, by the share of Ti–Ti pairs that are opposed: this order (half at 4.17 Å), −6.2; no moments, 0. With the full k-points, and relaxed only where that promised a gain, this state lies 6.8 meV per Ti below the state without moments. Relaxing this order promised next to no gain, so its structure is the one to which the parallel start relaxed.", "Band gap (r²SCAN+rVV10): none, so it is a metal. The density of states at the Fermi level, averaged over about 0.1 eV, is 0.74 per eV per atom.", "In r²SCAN+rVV10 it is a metal with spin–orbit coupling and without it. The coupling hardly changes the density of states at the Fermi level.", "Spin moments in μB with the coupling (and without it, on the same k-mesh), given without their signs, and started from the ground state's own along c: Ti 0.41 (0.41). Orbital moments aren't counted.", "In r²SCAN+rVV10 the coupling raises the formation energy by 0.003 eV per atom, to −0.561."]}, "run_times": {"this_calculation": ["r²SCAN+rVV10 single point, 9 runs: from 3 s (3 atoms, 864 k-points, light settings) to 3.2 min (6 atoms, 432 k-points, spin-polarised, light settings) on 4 vCPUs, summing to 5.0 min.", "r²SCAN+rVV10 single point (6 atoms, 2,048 k-points, spin-polarised): 23 s on 16 vCPUs (AMD EPYC).", "r²SCAN+rVV10 relaxation, 3 runs (3 atoms): from 8 s (9×9×9 k-mesh, 2 steps) to 47 s (16×16×16 k-mesh, 4 steps) on 4 vCPUs (AMD EPYC), summing to 68 s.", "r²SCAN+rVV10 single point with band energies (6 atoms, 2,048 k-points, bands at 213 k-points, spin-polarised): 32 s on 16 vCPUs (AMD EPYC).", "r²SCAN+rVV10 single point with density of states (6 atoms, 196 k-points, 1,568-point k-mesh for the density of states, spin-polarised): 19 s on 16 vCPUs (AMD EPYC).", "r²SCAN+rVV10+SOC single point with density of states (6 atoms, 196 k-points, 1,568-point k-mesh for the density of states): 2.4 min on 16 vCPUs (Intel Xeon).", "Together these used 83 vCPU-minutes."]}}